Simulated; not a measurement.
{"formula": "Tl2CrPaS4", "space_group": "P2/m", "property": "Bader charges", "method": {"name": "r²SCAN, with Bader's analysis of the density", "program": "our DFT code", "known_error": "In our tests on over 100 crystals, our DFT code's and VASP's mean charges of an element differed by 0.01 e in the median, and by about 0.3 e at most, in perchlorates, where our DFT code's match a calculation with all the electrons."}, "notes": ["Sites are numbered by element in the order of the structure's list, and are given only where an element's atoms differ by 0.05 e or more.", "A Bader charge is not an oxidation state: in a salt it's usually smaller, and in an alloy it also counts how the atoms share the space.", "Our own script averages the atoms' charges, and gives any maximum of the density on a bond between two like atoms of a non-metal or metalloid to those atoms.", "Electrons between the atoms, as in an electride, count as an atom's unless the density has a maximum there.", "The values leave out spin–orbit coupling.", "The remaining notes are on the crystal's structure and ground state.", "Few compounds of Pa have been made, so a missing competing phase is likelier than usual.", "A partly filled 5f shell has several states in r²SCAN, and a calculation can end in one that is up to 0.1 eV per atom above the lowest, with another gap and another ranking of the magnetic orders.", "r²SCAN puts the filled 5f levels of protactinium too high and the empty ones too low, which can close a gap, and then makes its magnetic order unreliable.", "Without a U, r²SCAN can turn an insulating sulfide or selenide with moments into a metal, as r²SCAN did GaV₄S₈ in our tests, though most such metals had no gap in HSE06 either.", "r²SCAN can give a metal moments that are too large, or that the real one lacks, and can choose the wrong order."], "caution": "The crystal's structure or ground state is in some doubt; see the notes after the results.", "structure": {"cell": {"a": 6.595, "b": 3.842, "c": 8.83, "beta": 118.84}, "sites": [["Tl", "1a", 0, 0, 0], ["Tl", "1e", 0.5, 0.5, 0], ["Cr", "1c", 0, 0, 0.5], ["Pa", "1h", 0.5, 0.5, 0.5], ["S", "2m", 0.4705, 0, 0.7035], ["S", "2n", 0.0318, 0.5, 0.3235]], "relaxed_in": "r²SCAN", "starting_structure": "a calculated one from the Alexandria database"}, "values": {"mean_charges_e": {"Tl": 0.56, "Cr": 1.23, "Pa": 2.21, "S": -1.14}, "charges_of_unlike_sites_e": {"Tl1": 0.53, "Tl2": 0.58}, "mean_basin_volumes_Å3": {"Tl": 29.5, "Cr": 12.1, "Pa": 19.3, "S": 26.4}}, "ground_state": {"method": "r²SCAN", "program": "our DFT code", "energy_above_hull_meV_per_atom": 65, "magnetic_order": "ferromagnetic", "kind_of_order_is_decided_in_this_method": false}, "notes_on_the_results": {"notes": ["The remaining notes are on the crystal's structure and ground state.", "The crystal's relaxation moved far from the starting structure.", "The ground state's moments on protactinium are the spins alone, without the orbital moments that spin–orbit coupling brings. The real moments on protactinium, and their order, may be quite different, or they may vanish.", "The magnetic order is undecided, since the lowest states are too close to rank with confidence.", "Spin–orbit coupling takes the ground state's density of states at the Fermi level from 0.27 to 0.32 per eV per atom."]}, "run_times": {"this_property": ["Our DFT code, r²SCAN single point with Bader charges (8 atoms, 560 k-points, spin-polarised): 50 s on 16 vCPUs (Intel Xeon)."]}}